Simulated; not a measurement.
{"formula": "Ca2NiN2", "space_group": "I4/mmm", "property": "vacancy", "of": {"defect": "N vacancy", "charge": 0}, "method": {"name": "r²SCAN supercell, relaxed in a fixed cell", "program": "dft", "known_error": "In 25 pure metals the vacancy's energy was 0.3 eV from the measured one on average and up to 1.1 eV off, and five vacancies other than O's in compounds with a gap were 0.2 to 1.1 eV too low; no alloy or metallic compound was checked, and of magnetic compounds only two oxides, whose O vacancies were 0.3 and 0.9 eV too high."}, "notes": ["It is in an antiferromagnetic supercell of 60 atoms that repeats every 10.1 Å.", "In the compound the chemical potential of N is at most its element's, and wherever it is lower, the vacancy costs less by as much.", "Only the neutral defect was calculated, though in a crystal with a gap a charged one may cost less.", "The remaining notes are on the crystal's structure and ground state.", "r²SCAN can choose the wrong magnetic order, or give one to a crystal that really has none."], "caution": "The crystal's structure or ground state is in some doubt; see the notes after the results.", "values": {"formation_energy_with_its_atom_put_in_its_element_eV": 2.73, "the_same_with_no_atom_moved_eV": 2.96, "element_as": "N₂ molecules", "change_of_net_moment_muB": 1.0}, "structure": {"cell": {"a": 3.558, "c": 12.069}, "sites": [["Ca", "4e", 0, 0, 0.3476], ["Ni", "2a", 0, 0, 0], ["N", "4e", 0, 0, 0.1444]], "relaxed_in": "r²SCAN", "starting_structure": "a measured one from the Crystallography Open Database"}, "ground_state": {"method": "r²SCAN", "program": "dft", "energy_above_hull_meV_per_atom": 0, "magnetic_order": "antiferromagnetic"}, "notes_on_the_results": {"notes": ["Relaxing moves the nearest atom, Ni, by 0.01 Å inwards.", "The crystal's gap in r²SCAN is 0.93 eV, and the vacancy leaves 6.0 electrons in it, about 0.4 eV above the valence band. Further filled levels lie up to about 0.1 eV above the valence band.", "A learned potential (PET-OMat) gave DFT its first guess. It also pushed the atoms around this vacancy to look for other minima, and the lowest that it reached in that way led DFT to a higher form. Also relaxed: the same site from a pushed guess, 1.03 eV higher (its largest move is N's 2.18 Å, its shortest new contact is N–Ni at 1.99 Å and its highest filled level lies about 0.7 eV above the valence band).", "The remaining notes are on the crystal's structure and ground state.", "Without a U, the gap in r²SCAN of a compound with moments on an open d shell can be several times too narrow."]}, "run_times": {"this_property": ["The learned potential PET-OMat, relaxations of a supercell with a vacancy (59 atoms, 1 defect position): 64 s on 16 vCPUs (AMD EPYC).", "r²SCAN relaxation in a fixed cell, 3 runs (16 k-points, spin-polarised): from 52 s (60 atoms, 4 steps) to 3.5 min (59 atoms, 9 steps) on 16 vCPUs (AMD EPYC), summing to 5.8 min.", "r²SCAN single point, 3 runs (59 atoms, spin-polarised): from 42 s to 99 s (both of those: 16 k-points) on 16 vCPUs (AMD EPYC), summing to 3.9 min.", "r²SCAN single point, 2 runs (10 atoms, spin-polarised): 11 s (96 k-points) and 20 s (270 k-points) on 4 vCPUs (AMD EPYC).", "Together these used 2.9 vCPU-hours.", "Its runs, timed or not, include those on the perfect crystal, but not any shared ones behind its element's energy."]}}